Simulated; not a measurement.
{"formula": "CaRu2Sb2", "space_group": "I4/mmm", "property": "band gap", "method": {"name": "HSE06, without phonons or spin–orbit coupling, but for the values that name the coupling", "program": "dft", "known_error": "In our tests HSE06 closed several narrow gaps, of up to 0.3 eV, and an optical one of 0.75 eV. A zero can also be false where the real crystal has a lower symmetry."}, "values": {"band_gap_eV": 0.0, "band_gap_with_spin_orbit_eV": 0.0}, "structure": {"cell": {"a": 4.422, "c": 11.102}, "sites": [["Ca", "2a", 0, 0, 0], ["Ru", "4d", 0, 0.5, 0.25], ["Sb", "4e", 0, 0, 0.3668]], "relaxed_in": "r²SCAN", "starting_structure": "a calculated one from the Alexandria database"}, "ground_state": {"method": "r²SCAN", "program": "dft", "energy_above_hull_meV_per_atom": 80, "band_gap_eV": 0.0, "band_gap_with_spin_orbit_eV": 0.0, "magnetic_order": "none"}, "notes_on_the_results": {"notes": ["When HSE06 is made self-consistent with spin–orbit coupling, there is still no gap."]}, "run_times": {"this_property": ["HSE06 single point with band energies (5 atoms, 147 k-points, bands at 7 k-points): 13 s on 16 vCPUs (AMD EPYC).", "r²SCAN+SOC single point with band energies (5 atoms, 243 k-points, with a search for the band edges over many further k-points): 9 s on 16 vCPUs (AMD EPYC).", "HSE06+SOC single point with band energies (5 atoms, 147 k-points, bands at 3 k-points): 73 s on 16 vCPUs (AMD EPYC).", "Together these used 25 vCPU-minutes."]}}